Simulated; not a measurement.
{"material": "amorphous SiO₂/largely crystalline HfO₂ with an oxide layer of 50% Nb and 50% Y", "family": "dipole layers between amorphous silica and largely crystalline hafnia", "design": {"dopant": "Nb", "codopant": "Y", "share": 50}, "added_cations_1e14_per_cm2": {"Nb": 3.63, "Y": 3.63}, "method": "Learned potentials made this structure. NEP89 quenched the two films, and PET-MAD relaxed them, and then, with every mass set to 25 u, melted the middle of the stack at 5000 K, held it at 3200 K for 4.5 ps, cooled it to 1400 K in 9 ps and then to 100 K, and relaxed it. r²SCAN at 500 eV (PAW, Γ point, dipole correction) then relaxed it for up to 12 steps, towards 0.12 eV/Å. Atoms tagged 0 stayed where the potentials put them, and those tagged 2 moved as one body. The undoped stacks' and crystalline oxides' values were calculated beforehand in the DFT code, with the same PAW files. A threshold shift is the vacuum step of a blank, which is the same stack with a layer of HfO₂, less this stack's.", "check_against_measurements": "This method missed its check: for six elements, differences between mean shifts were 0.32 V off, where 0.25 was allowed and predicting no change gives 0.44. That supports a large change's direction, and not its size. The other quantities are unchecked. No measured shift was compared for Nb. Measured with Y alone, in other stacks: −0.14 V for 0.1 nm of its oxide, and −0.22 V for 0.7 nm (Zheng et al., IEEE Transactions on Electron Devices, 2022).", "limits": "There is no silicon channel, gate metal or fixed charge, and the layer was put at the interface by hand. The potentials have no explicit long-range electrostatics. PET-MAD's energies favour large dipoles more than r²SCAN's do, so it probably exaggerates differences between layers. The slab's free faces can set its gap. The melt's height is fixed by an assumed volume for each oxide, which the added thickness mostly repeats.", "note": "This is one small glass. Its step scatters from glass to glass by 0.6 to 1.2 V, depending on the layer, so only the mean of many is a prediction. A state's shares are as the DFT code divides it among the atoms, and another division would give other shares.", "zero_of_the_shifts": "The blank only adds HfO₂ to HfO₂, which should shift nothing, yet its vacuum step lies 0.26 ± 0.05 V from that of the stack with no layer, for an unknown cause. So the zero of these shifts is unsure by about that much, and those from the blank were mostly more negative than the measured ones. This layer's mean shift is negative from the blank and positive from the stack with no layer, so the calculation doesn't show which way it moves a threshold.", "threshold_shift_of_all_cells_V": {"mean": -0.158, "standard_error": 0.061, "cells": 126, "mean_from_the_stack_with_no_layer": 0.104}, "r2SCAN": {"vacuum_step_hafnia_less_silica_eV": -0.976, "slab_gap_eV": 3.553, "highest_filled_state_shares": {"O": 0.95, "Si": 0.0, "Hf": 0.05, "Nb": 0.0, "Y": 0.0}, "lowest_empty_state_shares": {"O": 0.32, "Si": 0.0, "Hf": 0.03, "Nb": 0.63, "Y": 0.03}, "threshold_shift_V": 0.0, "largest_force_left_eV_per_angstrom": 0.101, "dopants": {"Nb": {"effective_coordination_number": 4.23, "oxygen_bond_angstrom": 1.885, "share_of_its_oxygens_on_Si": 0.0, "share_of_its_oxygens_on_Hf": 0.67}, "Y": {"effective_coordination_number": 5.36, "oxygen_bond_angstrom": 2.263, "share_of_its_oxygens_on_Si": 0.19, "share_of_its_oxygens_on_Hf": 0.57}}, "Si_O_Si_bridges": 46, "oxygens_on_one_Si": 4, "O_O_bonds": 0}, "structure_from_the_learned_potentials": {"cell_angstrom": [10.5, 10.5, 30.0], "elements": "O O O O O O Si O Si Si Si O O O O O Si Si Si O O O O O O Si Si Si O O O Si O O O O Si O O O O Si O O O O Si Si O O Si Si O O Si O O O O O Si Si Si Si O O O Si O O O Si O O Hf O O Hf O Hf O O O Hf O Hf O O O O Hf O Hf Hf Hf Hf O O O O O O Hf O O O Hf O Hf O O O O Hf O O Hf Hf O O O Hf O O Hf O Hf O O O Hf Hf O O O Hf Hf O O O O Hf O O O O Nb Nb Y Y O O O O Nb Y O O O O O O Y Nb O O O O", "tags": "101110011011010001010010011000100001011110010000100011110011111001010101211122122221221112212111211211222111121122221212211221122111221221112221111111111111111111111111", "positions_angstrom": [[7.772, 2.224, 10.354], [5.072, 6.774, 6.658], [6.158, 5.643, 9.769], [8.885, 3.53, 12.229], [0.595, 8.311, 12.198], [7.881, 7.636, 6.321], [1.552, 8.604, 6.663], [8.412, 7.512, 10.163], [4.55, 5.323, 9.827], [4.148, 9.952, 6.496], [8.701, 10.431, 13.084], [3.993, 6.38, 10.916], [2.979, 3.093, 6.565], [3.604, 2.212, 12.446], [3.766, 5.393, 8.388], [9.77, 1.144, 8.752], [4.413, 2.364, 6.797], [7.324, 8.696, 9.758], [8.202, 1.289, 9.156], [4.349, 3.841, 10.467], [1.189, 4.68, 8.147], [5.832, 3.13, 6.489], [1.894, 0.163, 12.295], [2.469, 7.542, 7.528], [9.342, 5.638, 5.6], [0.946, 6.764, 11.787], [3.472, 0.626, 12.08], [9.357, 4.074, 6.046], [6.7, 7.83, 8.512], [0.802, 9.751, 7.527], [1.078, 6.533, 10.17], [0.252, 5.694, 9.008], [4.373, 0.968, 5.948], [9.897, 6.681, 8.008], [2.63, 5.498, 6.065], [7.694, 5.691, 11.817], [3.447, 0.871, 8.95], [8.514, 10.154, 18.966], [0.804, 9.772, 10.024], [6.157, 3.069, 12.234], [10.195, 5.896, 12.389], [7.42, 2.819, 6.768], [1.883, 1.278, 8.766], [4.217, 4.678, 12.963], [0.444, 3.66, 5.958], [4.423, 2.023, 8.385], [1.805, 4.212, 6.69], [0.62, 0.262, 8.766], [7.853, 9.078, 13.278], [3.784, 10.035, 8.088], [9.432, 7.019, 6.467], [6.34, 7.835, 6.935], [6.294, 8.124, 10.962], [9.688, 4.866, 10.008], [7.052, 6.648, 10.702], [2.194, 6.332, 12.682], [8.34, 2.939, 5.36], [7.462, 1.465, 7.702], [7.8, 1.253, 12.947], [3.779, 0.526, 10.48], [4.583, 3.42, 12.029], [9.148, 4.98, 11.551], [3.808, 6.206, 12.545], [3.541, 6.37, 7.113], [8.438, 3.956, 7.444], [7.695, 10.235, 9.59], [2.795, 9.296, 5.79], [7.634, 2.526, 11.959], [5.598, 9.187, 6.37], [9.74, 0.016, 11.846], [0.24, 7.899, 5.924], [0.69, 9.828, 11.618], [7.67, 3.124, 22.621], [4.053, 1.41, 17.315], [1.99, 3.271, 20.46], [1.453, 7.215, 18.395], [7.669, 10.125, 22.622], [3.831, 1.37, 23.119], [6.303, 5.09, 20.453], [1.166, 6.619, 24.214], [7.713, 1.372, 24.579], [10.198, 6.621, 22.82], [10.197, 3.121, 22.822], [7.454, 3.18, 20.492], [2.46, 4.87, 24.59], [1.166, 3.119, 24.214], [1.098, 8.282, 20.735], [6.807, 10.219, 15.785], [8.783, 1.313, 20.988], [7.713, 4.872, 24.577], [6.42, 3.119, 24.208], [3.637, 8.513, 20.947], [9.083, 4.87, 23.106], [4.79, 1.478, 19.247], [4.771, 4.793, 19.216], [4.803, 8.444, 19.224], [0.02, 1.37, 24.634], [8.742, 4.858, 21.03], [8.117, 4.495, 16.525], [5.274, 1.369, 24.64], [5.954, 3.085, 19.012], [6.247, 8.035, 17.636], [1.166, 10.119, 24.214], [0.019, 4.871, 24.636], [2.42, 6.623, 22.633], [0.202, 5.074, 17.276], [9.64, 3.381, 17.188], [8.327, 6.599, 18.607], [0.308, 0.764, 15.744], [10.196, 10.119, 22.823], [8.975, 8.679, 16.844], [3.546, 1.286, 20.826], [4.944, 10.12, 22.827], [6.42, 6.618, 24.208], [2.46, 1.373, 24.591], [5.273, 8.368, 24.639], [2.237, 6.643, 20.462], [9.083, 1.37, 23.107], [0.872, 2.702, 18.488], [2.418, 3.124, 22.631], [7.671, 6.624, 22.621], [7.721, 6.551, 20.572], [3.386, 3.294, 18.932], [2.461, 8.372, 24.588], [3.832, 8.369, 23.117], [8.836, 8.316, 20.933], [7.325, 10.15, 20.594], [5.273, 4.869, 24.639], [7.712, 8.371, 24.576], [5.963, 10.276, 18.816], [2.09, 10.099, 20.532], [10.03, 1.289, 19.341], [0.019, 8.368, 24.636], [4.944, 3.12, 22.827], [3.895, 6.659, 19.097], [6.42, 10.118, 24.209], [9.084, 8.37, 23.106], [0.996, 1.486, 20.795], [8.738, 2.971, 18.99], [6.286, 1.373, 20.77], [4.944, 6.619, 22.825], [3.831, 4.869, 23.118], [2.418, 10.126, 22.632], [0.418, 2.808, 15.711], [9.717, 10.317, 14.381], [9.509, 1.243, 17.171], [1.448, 6.279, 16.75], [7.357, 9.548, 17.326], [2.474, 3.041, 16.8], [9.268, 7.972, 14.721], [0.678, 10.184, 19.079], [4.638, 7.217, 13.415], [3.583, 4.839, 20.981], [4.482, 10.288, 12.953], [3.078, 10.285, 16.72], [5.621, 8.937, 14.057], [1.273, 9.691, 16.594], [0.646, 7.097, 15.314], [5.657, 5.407, 17.463], [4.138, 9.132, 15.874], [2.865, 5.15, 16.413], [6.334, 8.258, 20.488], [10.091, 8.342, 19.004], [7.278, 6.096, 16.997], [3.339, 9.87, 18.753], [2.338, 1.169, 15.544], [1.103, 5.02, 20.351], [7.423, 6.968, 15.353]]}, "structure_after_r2SCAN": {"cell_angstrom": [10.5, 10.5, 30.0], "elements": "O O O O O O Si O Si Si Si O O O O O Si Si Si O O O O O O Si Si Si O O O Si O O O O Si O O O O Si O O O O Si Si O O Si Si O O Si O O O O O Si Si Si Si O O O Si O O O Si O O Hf O O Hf O Hf O O O Hf O Hf O O O O Hf O Hf Hf Hf Hf O O O O O O Hf O O O Hf O Hf O O O O Hf O O Hf Hf O O O Hf O O Hf O Hf O O O Hf Hf O O O Hf Hf O O O O Hf O O O O Nb Nb Y Y O O O O Nb Y O O O O O O Y Nb O O O O", "tags": "101110011011010001010010011000100001011110010000100011110011111001010101211122122221221112212111211211222111121122221212211221122111221221112221111111111111111111111111", "positions_angstrom": [[7.734, 2.239, 10.33], [5.072, 6.774, 6.658], [6.18, 5.627, 9.771], [8.883, 3.532, 12.204], [0.478, 8.339, 12.182], [7.881, 7.636, 6.321], [1.552, 8.604, 6.663], [8.424, 7.518, 10.145], [4.57, 5.314, 9.813], [4.148, 9.952, 6.496], [8.734, 10.505, 13.016], [4.011, 6.384, 10.879], [2.979, 3.093, 6.565], [3.614, 2.193, 12.42], [3.766, 5.393, 8.388], [9.77, 1.144, 8.752], [4.413, 2.364, 6.797], [7.327, 8.695, 9.76], [8.202, 1.289, 9.156], [4.345, 3.836, 10.443], [1.189, 4.68, 8.147], [5.832, 3.13, 6.489], [1.936, 0.11, 12.304], [2.469, 7.542, 7.528], [9.342, 5.638, 5.6], [0.933, 6.808, 11.768], [3.508, 0.601, 12.071], [9.357, 4.074, 6.046], [6.7, 7.83, 8.512], [0.802, 9.751, 7.527], [1.068, 6.558, 10.156], [0.252, 5.694, 9.008], [4.373, 0.968, 5.948], [9.897, 6.681, 8.008], [2.63, 5.498, 6.065], [7.729, 5.714, 11.822], [3.447, 0.871, 8.95], [8.646, 10.254, 18.811], [0.829, 9.766, 10.014], [6.147, 3.135, 12.226], [10.24, 5.87, 12.381], [7.42, 2.819, 6.768], [1.883, 1.278, 8.766], [4.133, 4.685, 12.916], [0.444, 3.66, 5.958], [4.423, 2.023, 8.385], [1.805, 4.212, 6.69], [0.62, 0.262, 8.766], [7.931, 9.126, 13.152], [3.784, 10.035, 8.088], [9.432, 7.019, 6.467], [6.34, 7.835, 6.935], [6.305, 8.111, 10.954], [9.695, 4.867, 10.002], [7.075, 6.643, 10.694], [2.221, 6.486, 12.648], [8.34, 2.939, 5.36], [7.462, 1.465, 7.702], [7.776, 1.286, 12.907], [3.787, 0.511, 10.469], [4.56, 3.426, 12.008], [9.17, 4.981, 11.547], [3.821, 6.24, 12.506], [3.541, 6.37, 7.113], [8.438, 3.956, 7.444], [7.702, 10.234, 9.595], [2.795, 9.296, 5.79], [7.607, 2.561, 11.931], [5.598, 9.187, 6.37], [9.788, 0.148, 11.79], [0.24, 7.899, 5.924], [0.693, 9.856, 11.602], [7.806, 3.223, 22.474], [4.167, 1.472, 17.194], [2.144, 3.361, 20.317], [1.598, 7.308, 18.261], [7.806, 10.224, 22.475], [3.968, 1.469, 22.971], [6.437, 5.204, 20.312], [1.302, 6.718, 24.066], [7.85, 1.471, 24.432], [10.334, 6.72, 22.673], [10.334, 3.22, 22.675], [7.61, 3.294, 20.342], [2.597, 4.969, 24.443], [1.303, 3.218, 24.067], [1.238, 8.375, 20.593], [6.936, 10.314, 15.658], [8.923, 1.412, 20.838], [7.85, 4.97, 24.43], [6.557, 3.217, 24.061], [3.782, 8.606, 20.805], [9.22, 4.969, 22.959], [4.938, 1.595, 19.108], [4.922, 4.895, 19.07], [4.937, 8.538, 19.081], [0.156, 1.468, 24.487], [8.878, 4.957, 20.876], [8.326, 4.675, 16.349], [5.41, 1.468, 24.492], [6.112, 3.19, 18.87], [6.384, 8.12, 17.512], [1.303, 10.217, 24.067], [0.156, 4.97, 24.489], [2.556, 6.722, 22.485], [0.409, 5.14, 17.197], [9.789, 3.505, 17.038], [8.461, 6.688, 18.468], [0.437, 0.868, 15.591], [10.332, 10.218, 22.676], [9.074, 8.721, 16.717], [3.688, 1.382, 20.679], [5.081, 10.218, 22.68], [6.557, 6.717, 24.06], [2.597, 1.472, 24.444], [5.41, 8.467, 24.492], [2.379, 6.734, 20.313], [9.22, 1.469, 22.959], [1.037, 2.788, 18.352], [2.555, 3.223, 22.484], [7.807, 6.722, 22.474], [7.854, 6.66, 20.427], [3.55, 3.388, 18.788], [2.598, 8.471, 24.441], [3.969, 8.468, 22.97], [8.981, 8.417, 20.782], [7.463, 10.257, 20.448], [5.41, 4.968, 24.492], [7.849, 8.47, 24.429], [6.091, 10.372, 18.675], [2.225, 10.189, 20.392], [10.181, 1.397, 19.196], [0.156, 8.467, 24.489], [5.081, 3.218, 22.68], [4.042, 6.751, 18.944], [6.557, 10.217, 24.061], [9.22, 8.468, 22.959], [1.136, 1.586, 20.662], [8.881, 3.072, 18.831], [6.424, 1.475, 20.619], [5.081, 6.717, 22.678], [3.968, 4.968, 22.971], [2.555, 10.224, 22.485], [0.542, 2.911, 15.556], [9.761, 10.398, 14.301], [9.681, 1.34, 17.038], [1.605, 6.374, 16.617], [7.485, 9.643, 17.198], [2.609, 3.128, 16.672], [9.377, 8.041, 14.582], [0.815, 10.281, 18.942], [4.715, 7.202, 13.365], [3.728, 4.934, 20.832], [4.548, 10.274, 12.915], [3.186, 10.355, 16.598], [5.73, 8.916, 13.995], [1.373, 9.782, 16.454], [0.736, 7.146, 15.194], [5.824, 5.492, 17.32], [4.241, 9.167, 15.783], [3.015, 5.239, 16.288], [6.474, 8.36, 20.338], [10.229, 8.441, 18.857], [7.415, 6.232, 16.852], [3.453, 9.929, 18.607], [2.465, 1.249, 15.413], [1.252, 5.108, 20.21], [7.484, 7.114, 15.194]]}, "run_times": ["melt and quench of 2 cells with the learned potential PET-MAD, 64 runs (168 atoms): 2,430 to 6,181 s each on 4 vCPUs (AMD EPYC, Intel Xeon).", "r²SCAN relaxation, 128 runs (168 atoms): 105 to 1,023 s each on 16 vCPUs (AMD EPYC, Intel Xeon).", "HSE06 single point, 4 runs (168 atoms): 433 to 1,474 s each on 16 vCPUs (AMD EPYC, Intel Xeon)."]}